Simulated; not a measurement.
{"formula": "YbZrSi2O7", "space_group": "C2", "property": "electric field gradients and quadrupole couplings", "method": {"name": "r²SCAN", "program": "dft", "known_error": "In our tests on 74 crystals, 83 quadrupole couplings of various elements lay typically 10% from the measured ones, and within 25% four times in five, though small ones can be far off."}, "notes": ["The gradients are for atoms at rest. Vzz is the tensor's principal value of largest size. A coupling is the size of eQVzz/h, for the isotope's tabulated quadrupole moment Q (Stone, IAEA, INDC(NDS)-0833, 2021). A site's number counts its element's sites in the structure's order.", "Spin–orbit coupling is left out, which can move the gradients at and beside Yb. In our tests it moved some heavy elements' by next to nothing, and Bi's in Bi₂Se₃ by over half.", "The remaining notes are on the crystal's structure and ground state.", "r²SCAN binds trivalent Yb too weakly, by about 0.6 eV for each Yb atom beyond its usual error, and divalent YbCl₂ by 0.4, in our tests against measurement.", "r²SCAN puts ytterbium's filled 4f states too high, so the real gap may be much wider than r²SCAN's.", "The ground state's two gaps alone don't show whether spin–orbit coupling has inverted the bands.", "With spin–orbit coupling a gap in r²SCAN is usually too narrow, unless the bands are inverted, so it needn't be nearer the real one than the gap without."], "caution": "Some of these results are doubtful; see the notes after them.", "structure": {"cell": {"a": 6.833, "b": 8.719, "c": 4.713, "beta": 101.42}, "sites": [["Yb", "2a", 0, 0, 0], ["Zr", "2a", 0, 0.6115, 0], ["Si", "4c", 0.2137, 0.2894, 0.4165], ["O", "2b", 0, 0.2404, 0.5], ["O", "4c", 0.124, 0.7949, 0.2832], ["O", "4c", 0.1961, 0.4492, 0.2348], ["O", "4c", 0.237, 0.6492, 0.7873]], "relaxed_in": "r²SCAN", "starting_structure": "a calculated one from the Alexandria database"}, "values": {"sites": {"Yb": {"Vzz_1e21_V_per_m2": null}, "Zr": {"Vzz_1e21_V_per_m2": -5.89, "asymmetry": 0.83, "isotope": "91Zr", "quadrupole_coupling_size_MHz": 25.1, "highest_NQR_line_MHz": 6.83}, "Si": {"Vzz_1e21_V_per_m2": 1.89, "asymmetry": 0.76}, "O1": {"Vzz_1e21_V_per_m2": 8.26, "asymmetry": 0.28, "Vzz_axis": "at 15° to its shortest bond (to Si)", "isotope": "17O", "quadrupole_coupling_size_MHz": 5.11, "highest_NQR_line_MHz": 1.51}, "O2": {"Vzz_1e21_V_per_m2": 5.62, "asymmetry": 0.7, "Vzz_axis": "towards a neighbouring Si", "isotope": "17O", "quadrupole_coupling_size_MHz": 3.48, "highest_NQR_line_MHz": 0.967}, "O3": {"Vzz_1e21_V_per_m2": 5.2, "asymmetry": 0.43, "Vzz_axis": "towards a neighbouring Si", "isotope": "17O", "quadrupole_coupling_size_MHz": 3.22, "highest_NQR_line_MHz": 0.934}, "O4": {"Vzz_1e21_V_per_m2": 4.82, "asymmetry": 0.12, "Vzz_axis": "towards a neighbouring Si", "isotope": "17O", "quadrupole_coupling_size_MHz": 2.99, "highest_NQR_line_MHz": 0.893}}}, "ground_state": {"method": "r²SCAN", "program": "dft", "energy_above_hull_meV_per_atom": 12, "magnetic_order": "none"}, "notes_on_the_results": {"notes": ["In 10²¹ V/m², Vzz comes out as +25.8 (asymmetry 0.56) at Yb. That isn't given as a value, since the f shell may be partly filled, and this calculation can't be relied on for which of its orbitals are filled.", "By Löwdin's projections, O1's p orbital along the axis of Vzz holds 1.59 electrons, and the two across it 1.80 each on average; O2's p orbital along the axis of Vzz holds 1.61 electrons, and the two across it 1.75 each on average; O3's p orbital along the axis of Vzz holds 1.61 electrons, and the two across it 1.75 each on average. These counts move charge from anions to cations, so they compare only between sites with like neighbours, and to about 0.03 electron. In our tests such counts followed large changes of a gradient, but not always those of about 10%.", "Where the asymmetry is near 1, Vzz's sign and axis say little."]}, "run_times": {"this_property": ["r²SCAN single point with electric field gradients (11 atoms, 288 k-points): 53 s on 4 vCPUs (Intel Xeon).", "r²SCAN single point (11 atoms, 288 k-points): 69 s on 4 vCPUs (Intel Xeon).", "Together these used 8.1 vCPU-minutes."]}}